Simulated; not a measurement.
{"formula": "Sc5HfCo6", "space_group": "Cmmm", "property": "plasma frequency and Fermi velocity", "method": {"name": "r²SCAN", "program": "The DFT code and BoltzTraP2 26.3.1", "known_error": "In our tests on 28 metals, its plasma frequencies missed the measured ones by 13% in the median and were mostly too high, most of all in the magnets Fe and FeSn, at 1.7 and 2.6 times the measured."}, "notes": ["BoltzTraP2 interpolated the bands from 192 irreducible k-points. The sums over the Fermi surface are at 300 K, without spin–orbit coupling. The plasma frequency is Drude's, unscreened. All electrons are taken to have one mean free path λ, which isn't calculated. Correlations that make electrons heavier are left out.", "These are the figures of the magnetic order that is given, and can change much with that order.", "The remaining notes are on the crystal's structure and ground state.", "r²SCAN puts the magnetic metals Cr, Fe and Co too low in energy beside many of their compounds, so one that has been made can seem unstable, most of all where that element is among its competing phases.", "r²SCAN can give a metal moments that are too large, or that the real one lacks, and can choose the wrong order."], "values": {"plasma_frequency_eV": 4.39, "rms_fermi_velocity_1e5_m_per_s": 5.69, "resistivity_times_mean_free_path_1e-16_ohm_m2": 15.1, "lowest_plasma_frequency_eV": 4.27, "highest_plasma_frequency_eV": 4.53, "resistivity_times_mean_free_path_along_best_axis_1e-16_ohm_m2": 14.0, "resistivity_times_mean_free_path_along_worst_axis_1e-16_ohm_m2": 16.2, "spin_polarisation_of_current_percent": 47}, "structure": {"cell": {"a": 4.44, "b": 13.321, "c": 6.285}, "sites": [["Sc", "2a", 0, 0, 0], ["Sc", "4i", 0, 0.3332, 0], ["Sc", "4j", 0, 0.332, 0.5], ["Hf", "2d", 0, 0, 0.5], ["Co", "4l", 0, 0.5, 0.2558], ["Co", "8n", 0, 0.1645, 0.2518]], "relaxed_in": "r²SCAN", "starting_structure": "a calculated one from the Alexandria database"}, "ground_state": {"method": "r²SCAN", "program": "dft", "energy_above_hull_meV_per_atom": 1, "magnetic_order": "ferromagnetic"}, "notes_on_the_results": {"notes": ["The plasma frequency is 4.53 eV along c, 4.37 along a and 4.27 along b, with a root mean square of 4.39.", "The resistivity times λ is 14.0 × 10⁻¹⁶ Ω m² along c, 15.2 along a and 16.2 along b, with a harmonic mean of 15.1.", "The mean plasma frequency is 3.77 eV for the majority spin and 2.25 eV for the minority spin, which add in squares. In these sums the two spins have 0.23 and 0.12 states per eV and atom, with root-mean-square velocities of 6.04 and 4.98 × 10⁵ m/s. With one relaxation time, the current's spin polarisation is 47%, in favour of the majority spin."]}, "run_times": {"this_property": ["r²SCAN single point with band energies, 3 runs (12 atoms, 576 k-points, spin-polarised): from 38 s (bands at 192 k-points) to 58 s (bands at 320 k-points) on 16 vCPUs (AMD EPYC), summing to 2.4 min.", "BoltzTraP2, band interpolation and Boltzmann transport, 2 runs (12 atoms, 13 bands): 6 s (83 irreducible k-points) and 7 s (192 irreducible k-points) on 4 vCPUs (AMD EPYC).", "Together these used 39 vCPU-minutes."]}}